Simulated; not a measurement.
{"formula": "SrNi2Ti2O7", "space_group": "Fmm2", "property": "effective masses", "method": {"name": "r²SCAN+U without spin–orbit coupling or phonons, as the bare bands' conductivity masses, averaged over each edge's carriers at 300 K", "program": "The DFT code and BoltzTraP2 26.3.1"}, "notes": ["A carrier's mass is the harmonic mean over directions.", "The distance to the next band is the least at one k-point, among the states within 0.1 eV of the edge.", "The moments are held in their order, which a real crystal may have lost at 300 K. Another order, even of nearly the same energy, can halve or double a heavy mass.", "These masses can depend strongly on the U, and with the same U two codes differed by a quarter in one of our tests. Real carriers in such a crystal may hop as small polarons, which are left out.", "The remaining notes are on the crystal's structure and ground state.", "In our tests on oxides of divalent Mn or Ni, the gap in r²SCAN with a U was mostly too narrow, by up to 1.8 eV.", "r²SCAN+U can choose the wrong magnetic order, or give one to a crystal that really has none."], "caution": "Some of these results are doubtful; see the notes after them.", "values": {"electron_mass_mₑ": 2.9, "electron_masses_by_direction_mₑ": {"along a": 2.0, "along c": 2.1, "along b": 23}, "electron_density_of_states_mass_mₑ": 5.4, "effective_density_of_conduction_states_at_300_K_per_cm3": 3.1e+20, "distance_to_the_next_conduction_band_of_its_spin_eV": 0.0, "hole_mass_mₑ": 3.2, "hole_masses_by_direction_mₑ": {"along c": 2.1, "along a": 2.6, "along b": 12}, "hole_density_of_states_mass_mₑ": 6.4, "effective_density_of_valence_states_at_300_K_per_cm3": 4e+20, "distance_to_the_next_valence_band_of_its_spin_eV": 0.01}, "structure": {"cell": {"a": 5.697, "b": 16.204, "c": 5.732}, "sites": [["Sr", "4a", 0, 0, 0], ["Ni", "8b", 0.25, 0.25, 0.2183], ["Ti", "8c", 0, 0.1161, 0.5056], ["O", "4a", 0, 0, 0.4599], ["O", "8c", 0, 0.237, 0.466], ["O", "16e", 0.2455, 0.1174, 0.7187]], "relaxed_in": "r²SCAN+U (U = 2.4 eV on Ni and 1.4 eV on Ti)", "starting_structure": "a calculated one from the Alexandria database"}, "ground_state": {"method": "r²SCAN+U", "program": "dft", "energy_above_hull_meV_per_atom": 45, "magnetic_order": "antiferromagnetic"}, "notes_on_the_results": {"notes": ["The magnetic cell is twice as large as the crystal's primitive cell. That folds the bands, so the next band can be the same one, brought from another wavevector.", "The remaining notes are on the crystal's structure and ground state.", "The crystal's relaxation began in space group Imm2 with 12 atoms in the primitive cell, and didn't keep that symmetry."], "on_the_method": {"known_error": "We have no test on magnets or on bands as narrow as its holes', whose masses depend strongly on the functional and the U, and whose real carriers often hop as small polarons."}}, "run_times": {"this_property": ["r²SCAN+U single point with band energies, 5 runs (24 atoms, 160 k-points, spin-polarised): from 69 s (bands at 64 k-points) to 2.8 min (bands at 320 k-points) on 16 vCPUs (AMD EPYC), summing to 11 min.", "BoltzTraP2, band interpolation and Boltzmann transport (24 atoms, 20 bands, 576 irreducible k-points): 8 s on 4 vCPUs (AMD EPYC).", "Together these used 2.9 vCPU-hours."]}}